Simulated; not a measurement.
{"formula": "Mg2IrCu", "space_group": "P4/mmm", "property": "orbital make-up of the electronic states", "method": {"name": "r²SCAN, with Löwdin's projections of the states", "program": "our DFT code", "known_error": "In our tests on 61 crystals, our DFT code and VASP agreed within 0.05 eV on a centre and 1 point on a share nine times in ten, but another choice of orbitals often changes a share by 10 to 60% of itself, and typically moves a centre by 0.1 eV, or by 0.3 for an early metal's d and 0.7 for a metal's p."}, "notes": ["Our DFT code projects the states on free atoms' orbitals, made orthogonal by Löwdin's method, and our own script averages over energy, so counts and shares are approximate.", "A shell's centre is the mean energy of the middle 80% of its filled states, over all its element's atoms, and its marks are the means around their 10% and 90% points. Its count includes its share of the bonds, so a formally empty shell has one too.", "Energies are from the Fermi level, and states are counted down to −12 eV. A shell may have gaps between its marks, so its centre is a mean and needn't be a level. Weight in a distant band can pull a mark far out, and the centre too.", "Densities of states are of both spins, and are converged to about 5%, except beside narrow peaks and in dips. Those at the Fermi level are averaged over about 0.1 eV, so beside a steep edge they take in its tail.", "These states are calculated without spin–orbit coupling, which would split Ir 5d."], "caution": "Some of these results are doubtful; see the notes after them.", "structure": {"cell": {"a": 4.342, "c": 3.143}, "sites": [["Mg", "2e", 0, 0.5, 0.5], ["Ir", "1a", 0, 0, 0], ["Cu", "1c", 0.5, 0.5, 0]], "relaxed_in": "r²SCAN", "starting_structure": "a calculated one from the Alexandria database"}, "values": {"filled_shells": {"Ir 5d": {"electrons_per_atom": 8.7, "centre_eV": -2.32, "lower_mark_eV": -4.0, "upper_mark_eV": -1.1}, "Cu 3d": {"electrons_per_atom": 9.8, "centre_eV": -3.2, "lower_mark_eV": -3.9, "upper_mark_eV": -2.3}}, "states_at_the_fermi_level_per_eV_per_atom": 0.3, "mean_states_per_eV_per_atom_in_ranges_from_the_fermi_level": {"−1.5 to 0 eV": 0.52, "−0.3 to 0 eV": 0.3, "0 to 0.3 eV": 0.28, "0 to 1.5 eV": 0.31}, "shares_at_the_fermi_level_percent": {"Ir 5d": 31, "Cu 3d": 7, "the rest": 62}, "states_at_the_fermi_level_per_eV_per_atom_of_its_element": {"Ir 5d": 0.38, "Cu 3d": 0.086}}, "ground_state": {"method": "r²SCAN", "program": "our DFT code", "energy_above_hull_meV_per_atom": 32, "magnetic_order": "none"}, "notes_on_the_results": {"notes": ["Within 1.5 eV of the Fermi level the density of states, per eV and atom and averaged over about 0.1 eV, is highest (1.12) at −1.20 eV. Within 1.5 eV of the Fermi level it is lowest (0.24) at −0.45 eV.", "The rest of the states lies in shells that aren't named, such as most elements' outer s, or in no orbital, as between the atoms. At the Fermi level it is so large that the named shells are a poor description. Most metals' empty p shells aren't projected on, so their neighbours' counts and shares take in part of that weight."]}, "run_times": {"this_property": ["Our DFT code, r²SCAN single point with density of states (4 atoms, 704 k-points, 4,725-point k-mesh for the density of states): 10 s on 4 vCPUs (AMD EPYC)."]}}